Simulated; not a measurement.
{"formula": "KSn2", "space_group": "P6_3/mmc", "property": "Bader charges", "method": {"name": "r²SCAN, with Bader's analysis of the density", "program": "our DFT code", "known_error": "In our tests on over 100 crystals, our DFT code's and VASP's mean charges of an element differed by 0.01 e in the median, and by about 0.3 e at most, in perchlorates, where our DFT code's match a calculation with all the electrons."}, "notes": ["Sites are numbered by element in the order of the structure's list, and are given only where an element's atoms differ by 0.05 e or more.", "A Bader charge is not an oxidation state: in a salt it's usually smaller, and in an alloy it also counts how the atoms share the space.", "Our own script averages the atoms' charges, and gives any maximum of the density on a bond between two like atoms of a non-metal or metalloid to those atoms.", "Electrons between the atoms, as in an electride, count as an atom's unless the density has a maximum there.", "The values leave out spin–orbit coupling.", "The remaining notes are on the crystal's structure and ground state.", "A real form can lie above another if it is made at high pressure or temperature. DFT can also misrank two forms, as r²SCAN puts rutile above anatase, and hcp Co above bcc."], "caution": "The crystal's structure or ground state is in some doubt; see the notes after the results.", "structure": {"cell": {"a": 6.43, "c": 10.438}, "sites": [["K", "4f", "1/3", "2/3", 0.0655], ["Sn", "2a", 0, 0, 0], ["Sn", "6h", 0.8317, 0.6634, 0.25]], "relaxed_in": "r²SCAN", "starting_structure": "a calculated one from the Materials Project"}, "values": {"mean_charges_e": {"K": 0.74, "Sn": -0.37}, "charges_of_unlike_sites_e": {"Sn1": -0.27, "Sn2": -0.4}, "mean_basin_volumes_Å3": {"K": 21.8, "Sn": 35.8}}, "ground_state": {"method": "r²SCAN", "program": "our DFT code", "energy_above_hull_meV_per_atom": 57, "magnetic_order": "none"}, "notes_on_the_results": {"notes": ["The remaining notes are on the crystal's structure and ground state.", "Another structure of this formula, one from our own calculations in space group C2/m, lies 35 meV per atom below the crystal."]}, "run_times": {"this_property": ["Our DFT code, r²SCAN single point with Bader charges (12 atoms, 320 k-points): 20 s on 4 vCPUs (AMD EPYC)."]}}